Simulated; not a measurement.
{"formula": "Tl5I2Cl3", "space_group": "C2/m", "property": "spin–orbit splittings at the band edges", "method": {"name": "r²SCAN with spin–orbit coupling", "program": "dft", "known_error": "In our tests on 11 semiconductors with no atom heavier than tellurium, r²SCAN's split-off energies were typically 5% under the measured ones (in Carrier and Wei, arXiv:cond-mat/0403409), while its gaps are usually too narrow, and its spin splittings have had only one test against measurement (Sakano et al., arXiv:1205.3005)."}, "notes": ["The bands, and so the gap, were made self-consistent with spin–orbit coupling, with no atom moved.", "The crystal has an inversion, which with time reversal keeps every level twofold, so no band's spins are split.", "Coordinates of k are in the reciprocal axes of the conventional cell.", "The remaining notes are on the crystal's structure and ground state.", "Without spin–orbit coupling, the gap in r²SCAN+rVV10 of a halide of Tl or Pb is typically about 10% too narrow.", "With spin–orbit coupling a gap in r²SCAN+rVV10 is usually too narrow, so it needn't be nearer the real one than the gap without."], "values": {"r²SCAN_gap_without_the_coupling_eV": 2.41, "r²SCAN_gap_with_the_coupling_eV": 2.11, "valence_top_at": "zone-boundary point k = (0, 0, 0.5)", "conduction_bottom_at": "zone-boundary point k = (1, 0, −0.5)", "valence_spin_splitting_meV": 0, "valence_spin_splitting_coefficient_α_eV_Å": 0, "conduction_spin_splitting_meV": 0, "conduction_spin_splitting_coefficient_α_eV_Å": 0}, "structure": {"cell": {"a": 16.591, "b": 4.673, "c": 11.465, "beta": 125.59}, "sites": [["Tl", "2a", 0, 0, 0], ["Tl", "4i", 0.0894, 0, 0.4219], ["Tl", "4i", 0.2929, 0, 0.1961], ["I", "4i", 0.3446, 0, 0.7353], ["Cl", "2d", 0, 0.5, 0.5], ["Cl", "4i", 0.1183, 0, 0.8651]], "relaxed_in": "r²SCAN+rVV10", "starting_structure": "a calculated one from the Alexandria database"}, "ground_state": {"method": "r²SCAN+rVV10", "program": "dft", "energy_above_hull_meV_per_atom": 41, "magnetic_order": "none"}, "notes_on_the_results": {"notes": ["Without the coupling, neither edge is a threefold level that lies clear of the other bands, so no split-off energy is given."]}, "run_times": {"this_property": ["r²SCAN single point, 2 runs (10 atoms): 10 s (30 k-points) and 23 s (120 k-points) on 4 vCPUs (Intel Xeon).", "r²SCAN single point with band energies (10 atoms, 30 k-points, bands at 66 k-points): 41 s on 4 vCPUs (Intel Xeon).", "r²SCAN single point with band energies (10 atoms, 30 k-points, bands at 10 k-points): 6 s on 16 vCPUs (Intel Xeon).", "r²SCAN+SOC single point with band energies (10 atoms, 30 k-points, with a search for the band edges over many further k-points): 18 s on 16 vCPUs (Intel Xeon).", "Together these used 11 vCPU-minutes."]}}